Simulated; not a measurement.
{"formula": "CaMnGe3", "space_group": "P6_3/mmc", "property": "magnetocrystalline anisotropy and orbital moments", "method": {"name": "r²SCAN with spin–orbit coupling, in the projected form, by second variation, summed by tetrahedra", "program": "dft", "known_error": "On 20 ferromagnetic metals in our tests, given their measured structures and orders, it had the measured easy direction for 16 and the anisotropy constant within a factor of two for 10, but another order can reverse its sign. r²SCAN has no unique form for spins that can tilt. On 60 random magnets with small cells, in the DFT code but with smearing, older PAW data and coarser k-meshes, the spin–orbit part in its multicollinear form, which we trust less, differed from the projected form's by a median of 21%, and had the other sign for 6. In the projected form, second variation came within 10% of self-consistent runs for 56 of the 58 of those that had both."}, "notes": ["The anisotropy field is 2K/M, the magnetic hardness is √(K/μ₀M²), and the bound on the energy product is for a coercivity as large as that field.", "The anisotropy is for 0 K, and includes the dipolar energy. We haven't tested the orbital moments against measurements.", "The remaining notes are on the crystal's structure and ground state.", "r²SCAN can give a metal moments that are too large, or that the real one lacks, and can choose the wrong order."], "caution": "Some of these results are doubtful; see the notes after them.", "values": {"anisotropy_constant_MJ_per_m3": 0.052, "anisotropy_energy_meV_per_magnetic_atom": 0.03, "easy_axis": "c", "direction_is_clear_of_the_k_point_error": true, "anisotropy_field_T": 0.41, "magnetic_hardness_parameter": 0.81, "bound_on_the_energy_product_kJ_per_m3": 20, "spin_magnetisation_T": 0.32, "orbital_moments_μB": {"spins along c": {"Mn": 0.016}, "spins along a": {"Mn": 0.021}}}, "structure": {"cell": {"a": 6.088, "c": 5.796}, "sites": [["Ca", "2c", "1/3", "2/3", 0.25], ["Mn", "2a", 0, 0, 0], ["Ge", "6h", 0.8055, 0.611, 0.25]], "relaxed_in": "r²SCAN", "starting_structure": "a calculated one from the Alexandria database"}, "ground_state": {"method": "r²SCAN", "program": "dft", "energy_above_hull_meV_per_atom": 85, "magnetic_order": "ferromagnetic"}, "notes_on_the_results": {"notes": ["Spin–orbit coupling is added to the collinear state by second variation. In r²SCAN the spin moments within atomic spheres are Mn 2.92, Ge −0.07 μB.", "The easy axis is c. Spins at right angles to it, along a, cost 0.0304 meV per magnetic atom more, so K = 0.052 MJ/m³, to within about 0.012 from the k-points and how they are summed.", "In meV per magnetic atom, the energy along a less that along c is made of −0.018 from spin–orbit coupling in second variation with smearing, −0.006 from removing the smearing and +0.054 from the dipolar fields between the atoms (without a sample's shape). Half the change in each element's spin–orbit energy is Ca +0.002, Mn −0.061, Ge +0.043. That splits what two elements cause together equally between them, and would add up to the first part if second order were exact.", "Orbital moments are means over a site's atoms, projected on orthogonalised (Löwdin) atomic orbitals, in second variation, and positive where parallel to the atom's spin.", "The elements' parts nearly cancel, so second variation may be far off a self-consistent result.", "The dipolar part is summed over the spin density of the run without spin–orbit coupling. It leaves out each atom's field on itself, taking an atom to be all the points that lie nearest to it. With touching spheres as the atoms, it would be +0.052 meV per magnetic atom, in place of +0.054.", "In its projected form, r²SCAN sees the spin density only along the direction that is being tested, so a tilt of the spins away from that direction has no exchange field.", "The finest k-mesh has 2,016 points. The directions' energies are summed on it by tetrahedra, which have no smearing but converge more slowly with the k-mesh. The density, the spin and orbital moments and the elements' shares have a Gaussian smearing of 0.1 eV. The PAW data and the cutoff, of 528 eV, are the defaults of the DFT code."]}, "run_times": {"this_property": ["r²SCAN single point (10 atoms, 252 k-points, spin-polarised): 15 s on 4 vCPUs (Intel Xeon).", "NumPy and SciPy, dipolar sum over the spin density: 8 s on 4 vCPUs (Intel Xeon).", "r²SCAN single point with force-theorem magnetic anisotropy, continued from the converged state (10 atoms, 252 k-points, 2,016-point k-mesh for the non-self-consistent bands, spin-polarised): 2.7 min on 4 vCPUs (Intel Xeon).", "Together these used 12 vCPU-minutes."]}}